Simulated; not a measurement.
{"formula": "GaSn2", "space_group": "C2/m", "property": "orbital make-up of the electronic states", "method": {"name": "r²SCAN, with Löwdin's projections of the states", "program": "our DFT code", "known_error": "In our tests on 61 crystals, our DFT code and VASP agreed within 0.05 eV on a centre and 1 point on a share nine times in ten, but another choice of orbitals often changes a share by 10 to 60% of itself, and typically moves a centre by 0.1 eV, or by 0.3 for an early metal's d and 0.7 for a metal's p."}, "notes": ["Our DFT code projects the states on free atoms' orbitals, made orthogonal by Löwdin's method, and our own script averages over energy, so counts and shares are approximate.", "A shell's centre is the mean energy of the middle 80% of its filled states, over all its element's atoms, and its marks are the means around their 10% and 90% points. Its count includes its share of the bonds, so a formally empty shell has one too.", "Energies are from the Fermi level, and states are counted down to −17 eV. A shell may have gaps between its marks, so its centre is a mean and needn't be a level. Weight in a distant band can pull a mark far out, and the centre too.", "Densities of states are of both spins, and are converged to about 5%, except beside narrow peaks and in dips. Those at the Fermi level are averaged over about 0.1 eV, so beside a steep edge they take in its tail.", "The rest of the states lies in shells that aren't named, such as most elements' outer s, or in no orbital, as between the atoms.", "These states are calculated without spin–orbit coupling, which would split Sn 5p.", "The remaining notes are on the crystal's structure and ground state.", "r²SCAN puts grey tin, the reference for Sn, about 0.1 eV per atom too far below white tin, the metal (against the real difference in Mehl et al., arXiv:2010.07168). So a metal's formation energy can be about 0.1 eV too high for each Sn atom, as our fit to measured intermetallics also finds, with a wide scatter. That changes its energy above the hull only where elemental Sn is a competing phase."], "caution": "The crystal's structure or ground state is in some doubt; see the notes after the results.", "structure": {"cell": {"a": 5.426, "b": 4.287, "c": 6.941, "beta": 113.06}, "sites": [["Ga", "2a", 0, 0, 0], ["Sn", "4i", 0.2754, 0, 0.6937]], "relaxed_in": "r²SCAN", "starting_structure": "a calculated one from the Alexandria database"}, "values": {"filled_shells": {"Ga 4s": {"electrons_per_atom": 1.4, "centre_eV": -5.48, "lower_mark_eV": -9.7, "upper_mark_eV": -1.3}, "Ga 4p": {"electrons_per_atom": 1.8, "centre_eV": -4.17, "lower_mark_eV": -9.2, "upper_mark_eV": -0.6}, "Sn 5s": {"electrons_per_atom": 1.6, "centre_eV": -6.56, "lower_mark_eV": -10.0, "upper_mark_eV": -1.9}, "Sn 5p": {"electrons_per_atom": 2.3, "centre_eV": -3.32, "lower_mark_eV": -8.3, "upper_mark_eV": -0.6}}, "states_at_the_fermi_level_per_eV_per_atom": 0.49, "mean_states_per_eV_per_atom_in_ranges_from_the_fermi_level": {"−1.5 to 0 eV": 0.45, "−0.3 to 0 eV": 0.48, "0 to 0.3 eV": 0.46, "0 to 1.5 eV": 0.48}, "shares_at_the_fermi_level_percent": {"Sn 5p": 56, "Ga 4p": 20, "Sn 5s": 12, "Ga 4s": 9, "the rest": 3}, "states_at_the_fermi_level_per_eV_per_atom_of_its_element": {"Ga 4s": 0.13, "Ga 4p": 0.29, "Sn 5s": 0.088, "Sn 5p": 0.41}}, "ground_state": {"method": "r²SCAN", "program": "our DFT code", "energy_above_hull_meV_per_atom": 214, "magnetic_order": "none"}, "notes_on_the_results": {"notes": ["Within 1.5 eV of the Fermi level the density of states, per eV and atom and averaged over about 0.1 eV, is highest (0.51) at +1.00 eV. Within 1.5 eV of the Fermi level it is lowest (0.41) at −1.10 eV.", "The remaining notes are on the crystal's structure and ground state.", "The crystal's relaxation moved far from the starting structure.", "Started from a learned potential's guess instead, DFT relaxes the crystal into another form, with space group P-3m1 and 25.05 Å³ per atom, which is 65 meV per atom lower, and which the energy above the hull doesn't count."]}, "run_times": {"this_property": ["Our DFT code, r²SCAN single point with density of states (3 atoms, 11×11×11 k-mesh, 20×20×20 k-mesh for the density of states): 21 s on 16 vCPUs (AMD EPYC)."]}}